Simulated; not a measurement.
{"formula": "Y6CoBi2", "space_group": "Imm2", "property": "magnetic moments under pressure", "method": {"name": "r²SCAN+rVV10, from cells of slightly less and more volume with the shape and atoms relaxed, at 0 K", "program": "dft", "known_error": "In our tests of r²SCAN on three strongly magnetic metals, the net moment's fall with pressure was within 12% of the measured one in two of them, but three times too small in YFe₂, and in 29 crystals whose d ln m/d ln V was 1 or more, another meta-GGA found no magnetic order in half, and typically differed by a factor of two in the rest."}, "notes": ["The values leave out spin–orbit coupling.", "The remaining notes are on the crystal's structure and ground state.", "r²SCAN puts the magnetic metals Cr, Fe and Co too low in energy beside many of their compounds, so one that has been made can seem unstable, most of all where that element is among its competing phases.", "r²SCAN+rVV10 can give a metal moments that are too large, or that the real one lacks, and can choose the wrong order."], "caution": "Some of these results are doubtful; see the notes after them.", "values": {"log_moment_slope_with_log_volume": 1.04, "hydrostatic_bulk_modulus_GPa": 58.7}, "structure": {"cell": {"a": 8.325, "b": 14.439, "c": 8.326}, "sites": [["Y", "2a", 0, 0, 0], ["Y", "2b", 0, 0.5, 0.4629], ["Y", "4c", 0.2362, 0, 0.6183], ["Y", "4d", 0, 0.2011, 0.5708], ["Y", "4d", 0, 0.2997, 0.093], ["Y", "8e", 0.2313, 0.3833, 0.7659], ["Co", "2a", 0, 0, 0.3622], ["Co", "2b", 0, 0.5, 0.9179], ["Bi", "8e", 0.2439, 0.1669, 0.8824]], "relaxed_in": "r²SCAN+rVV10", "starting_structure": "a calculated one from the Materials Project"}, "ground_state": {"method": "r²SCAN+rVV10", "program": "dft", "energy_above_hull_meV_per_atom": 13, "magnetic_order": "ferrimagnetic"}, "notes_on_the_results": {"notes": ["With 2% less and more volume (steps of 0.02 in ln V), and the shape and atoms relaxed, in the same magnetic order, the pressure changes by +1.22 and −1.13 GPa, which is a bulk modulus of 58.7 GPa. Each 1% of volume changes a by 0.41%, b by 0.31% and c by 0.29%.", "The integral of the spin density's size, which is 0.65 μB per atom, changes by −2.24% when squeezed and by +1.92% when stretched, so d ln m/d ln V is 1.04. The net moment changes by −0.052 and +0.038 μB per formula unit.", "Its elastic constants didn't settle whether the structure is mechanically stable, and these results are for it with its symmetry kept.", "The remaining notes are on the crystal's structure and ground state.", "The crystal's relaxation began in space group P-62m with 9 atoms in the primitive cell, and didn't keep that symmetry.", "Against the structure on which the magnetic orders were first compared, the lowest one's relaxation shifts atoms by up to 0.29 Å."]}, "run_times": {"this_property": ["r²SCAN+rVV10 relaxation in a fixed cell, 6 runs (18 atoms, 180 k-points, spin-polarised): from 1.8 min (1 step) to 6.5 min (5 steps) on 16 vCPUs, summing to 21 min."]}}